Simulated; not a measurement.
{"formula": "MoP", "space_group": "P-6m2", "property": "surface energy and work function", "of": {"face": "(0 0 0 1)", "terminations": ["Mo, with P at 1.59 Å beneath it as cut", "P, with Mo at 1.59 Å beneath it as cut"]}, "method": {"name": "r²SCAN on a slab", "program": "dft", "known_error": "In our r²SCAN tests, work functions were 0.2 eV too low on average and up to 0.7 (37 faces of 16 crystals), and five elements' mean surface energies within 21% of measurement; compounds' are untested."}, "notes": ["The surface stress is rough: in our test on one face of a metal, it went from 0.8 to 1.9 N/m with the mesh and the thickness.", "The cut breaks 33.1 Mo–P (2.45 Å) and 11.0 Mo–Mo (3.18 Å) bonds per nm², for the two new faces together.", "The slab's two sides differ, so its energy and stress are their means, and any pair of numbers is in the order of the terminations.", "The slab is bare and stoichiometric. A learned potential (PET-OMat) chose its cut and starting positions, from which r²SCAN relaxed it, with its middle held. A reconstruction may have been missed, and no other thickness was tried."], "structure": {"cell": {"a": 3.235, "c": 3.182}, "sites": [["Mo", "1a", 0, 0, 0], ["P", "1d", "1/3", "2/3", 0.5]], "relaxed_in": "r²SCAN", "starting_structure": "a measured one from the Crystallography Open Database", "slab": {"atoms": 10, "thickness_A": 15.9, "surface_cell": {"a": 3.23, "b": 3.23, "gamma": 120.0}}}, "values": {"mean_surface_energy_J_per_m2": 3.0, "work_function_eV": [4.13, 5.69], "mean_tensile_surface_stress_averaged_over_directions_N_per_m": 3.1, "outer_atoms_move_out_from_slab_middle_A": [{"Mo": -0.11}, {"P": 0.0}]}, "ground_state": {"method": "r²SCAN", "program": "dft", "energy_above_hull_meV_per_atom": 0, "magnetic_order": "none"}, "notes_on_the_results": {"notes": ["Another cut of this face gives 2.55 J/m²."]}, "run_times": {"this_property": ["The learned potential PET-OMat, first guess at the structure, which DFT may not use (2 atoms): 10 s on 4 vCPUs (AMD EPYC).", "The learned potential PET-OMat, screening and relaxations of candidate slabs, 3 runs (at most 112 atoms): from 19 s (1 face) to 70 s (12 faces) on 16 vCPUs, summing to 1.9 min.", "r²SCAN relaxation in a fixed cell, 4 runs (cell with vacuum): from 9 s (10 atoms, 144 k-points, 4 steps) to 77 s (14 atoms, 144 k-points, 4 steps) on 16 vCPUs, summing to 2.9 min.", "r²SCAN single point, 3 runs (cell with vacuum): from 20 s (14 atoms, 289 k-points) to 22 s (12 atoms, 289 k-points) on 16 vCPUs, summing to 64 s.", "r²SCAN single point, 5 runs: from 4 s (2 atoms, 6,069 k-points) to 50 s (2 atoms, 8,959 k-points) on 4 vCPUs (AMD EPYC), summing to 95 s.", "Together these used 1.7 vCPU-hours.", "These runs were for 4 cuts of its faces together."]}}